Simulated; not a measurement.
{"material": "Si₀.₂₈₁₂₅Ge₀.₇₁₈₇₅/Si on Si₀.₂₈₁₂₅Ge₀.₇₁₈₇₅(001)", "family": "junctions of silicon, germanium and tin", "design": {"substrate": "Si0.28125Ge0.71875", "face": "001", "first": "Si0.28125Ge0.71875", "second": "Si"}, "junction": "Si₀.₂₈₁₂₅Ge₀.₇₁₈₇₅/Si on Si₀.₂₈₁₂₅Ge₀.₇₁₈₇₅(001)", "substrate": "Si0.28125Ge0.71875", "face": "001", "method": "VASP. Each layer is strained to the substrate's lattice and relaxed in r²SCAN+rVV10. Its band edges are HSE06's, plus the shift that spin–orbit coupling gives the valence edge in r²SCAN. A superlattice of the two, relaxed in r²SCAN, lines them up. An alloy's conduction edge is the centre of its lowest unfolded valley. Its valence edge comes from the centre of its cell's three top levels, split again by the standard three-band formula, with its parents' calculated splitting under this strain and the cell's own strength of spin–orbit coupling.", "check_against_measurements": {"summary": "Against 19 measured junctions on (001), the barrier for holes missed by 0.10 eV on average, which passed narrowly. Most were measured by only one laboratory each, 17 have pure silicon as one side, and only three differ in tin, by up to 10%. The four barriers for electrons all join silicon to alloys with at most 35% germanium, so those in germanium-rich or tin alloys are unchecked, as are junctions of germanium with its tin alloys, the (110) face and the gaps.", "properties": {"barrier for holes": {"bar": "met", "least_change_taken_as_resolved": "0.2 eV"}, "barrier for electrons": {"bar": "missed, with only four measured junctions against the six needed, though those were 0.05 eV off on average", "least_change_taken_as_resolved": "0.2 eV"}}}, "limits": "The atoms are at rest and the interfaces abrupt. Each layer is taken as coherent and uniform, whether or not it could be grown so. This method's gaps are mostly too small, by up to about 0.3 eV in cubic III–V compounds, 0.5 in cubic II–VI ones and 0.9 in ZnO, so it can close a narrow gap that is really open. Against the centre of the top levels in cells of 256 atoms, in r²SCAN without spin–orbit coupling, an alloy's valence edge was mostly within 0.04 eV, but up to 0.12 too low in alloys of very unlike anions, whose highest, partly localised level lay up to 0.18 above it. The small cell also mixes the valleys, so the conduction edge can lie 0.3 eV above the cell's lowest level, and is then uncertain by about 0.1.", "definition": "A barrier is the step in energy that a carrier meets in passing from the first layer into the second, as the mean of the superlattice's two interfaces. For electrons it is the second layer's conduction edge less the first's, and for holes the first layer's valence edge less the second's.", "barriers_eV": {"HSE06": {"electrons": -0.662, "holes": 0.305}, "HSE06 with spin–orbit coupling": {"electrons": -0.662, "holes": 0.38}}, "alignment_as_calculated": "of type II, with electrons in the second layer and holes in the first, whose edges lie 0.27 eV apart", "first_layer": {"material": "Si0.28125Ge0.71875", "cell": "one special quasirandom structure of 32 atoms", "unstrained_a_by_Vegards_law_A": 5.589, "mean_strain_in_plane_percent": 0.0, "strain_along_growth_axis_percent": -0.2, "mean_tensile_stress_in_plane_GPa": 0.2, "mean_bond_lengths_A": {"Ge–Ge": 2.441, "Si–Ge": 2.401, "Si–Si": 2.365}, "band_gap_eV": {"HSE06": 1.006, "HSE06 with spin–orbit coupling": 0.931}, "HSE06_valleys_above_conduction_edge_eV": {"Δ": [0.05, 0.04, 0.0], "X": [0.18, 0.14, 0.08], "L": [0.16, 0.17, 0.14, 0.15], "Γ": [0.8]}, "splitting_of_top_two_valence_bands_from_its_parents_under_this_strain_eV": 0.0, "small_cells_own_highest_level_above_the_valence_edge_eV": 0.004, "structure_before_relaxing": {"cell_A": [[7.904, 0.0, 0.0], [0.0, 7.904, 0.0], [0.0, 0.0, 11.178]], "symbols": ["Si", "Si", "Si", "Ge", "Ge", "Si", "Ge", "Ge", "Ge", "Ge", "Ge", "Si", "Ge", "Ge", "Ge", "Si", "Ge", "Si", "Ge", "Ge", "Ge", "Ge", "Ge", "Ge", "Si", "Ge", "Ge", "Ge", "Ge", "Ge", "Ge", "Si"], "positions_A": [[0.0, 0.0, 0.699], [1.976, 0.0, 2.096], [1.976, 1.976, 3.493], [0.0, 1.976, 4.89], [0.0, 0.0, 6.288], [1.976, 0.0, 7.685], [1.976, 1.976, 9.082], [0.0, 1.976, 10.479], [0.0, 3.952, 0.699], [1.976, 3.952, 2.096], [1.976, 5.928, 3.493], [0.0, 5.928, 4.89], [0.0, 3.952, 6.288], [1.976, 3.952, 7.685], [1.976, 5.928, 9.082], [0.0, 5.928, 10.479], [3.952, 0.0, 0.699], [5.928, 0.0, 2.096], [5.928, 1.976, 3.493], [3.952, 1.976, 4.89], [3.952, 0.0, 6.288], [5.928, 0.0, 7.685], [5.928, 1.976, 9.082], [3.952, 1.976, 10.479], [3.952, 3.952, 0.699], [5.928, 3.952, 2.096], [5.928, 5.928, 3.493], [3.952, 5.928, 4.89], [3.952, 3.952, 6.288], [5.928, 3.952, 7.685], [5.928, 5.928, 9.082], [3.952, 5.928, 10.479]]}, "structure_after_relaxing": {"cell_A": [[7.904, 0.0, 0.0], [0.0, 7.904, 0.0], [0.0, 0.0, 11.156]], "symbols": ["Si", "Si", "Si", "Ge", "Ge", "Si", "Ge", "Ge", "Ge", "Ge", "Ge", "Si", "Ge", "Ge", "Ge", "Si", "Ge", "Si", "Ge", "Ge", "Ge", "Ge", "Ge", "Ge", "Si", "Ge", "Ge", "Ge", "Ge", "Ge", "Ge", "Si"], "positions_A": [[0.004, -0.023, 0.726], [1.948, 0.013, 2.085], [1.975, 1.948, 3.441], [0.03, 1.967, 4.845], [0.031, -0.028, 6.275], [1.975, -0.013, 7.683], [1.971, 1.946, 9.053], [0.005, 1.938, 10.488], [0.01, 3.976, 0.675], [1.999, 3.936, 2.086], [1.949, 5.955, 3.473], [0.005, 5.936, 4.868], [0.004, 3.979, 6.238], [1.966, 3.966, 7.681], [1.976, 5.96, 9.106], [0.009, 5.965, 10.493], [3.948, -0.027, 0.731], [5.956, -0.011, 2.064], [5.929, 1.945, 3.445], [3.921, 1.958, 4.845], [3.921, -0.001, 6.299], [5.929, -0.01, 7.677], [5.933, 1.972, 9.076], [3.947, 1.992, 10.486], [3.943, 3.979, 0.682], [5.906, 3.965, 2.063], [5.956, 5.961, 3.48], [3.948, 5.944, 4.868], [3.947, 3.951, 6.262], [5.937, 3.961, 7.675], [5.928, 5.932, 9.13], [3.943, 5.916, 10.493]]}}, "second_layer": {"material": "Si", "cell": "four atoms", "unstrained_a_by_Vegards_law_A": 5.432, "mean_strain_in_plane_percent": 2.89, "strain_along_growth_axis_percent": -2.22, "mean_tensile_stress_in_plane_GPa": 4.9, "mean_bond_lengths_A": {"Si–Si": 2.381}, "band_gap_eV": {"HSE06": 0.649, "HSE06 with spin–orbit coupling": 0.648}, "HSE06_valleys_above_conduction_edge_eV": {"Δ": [0.47, 0.47, 0.0], "X": [0.61, 0.61, 0.19], "L": [1.13, 1.13, 1.13, 1.13], "Γ": [2.3]}, "r2SCAN_splitting_of_top_two_valence_bands_eV": 0.341, "structure_before_relaxing": {"cell_A": [[3.952, 0.0, 0.0], [0.0, 3.952, 0.0], [0.0, 0.0, 5.288]], "symbols": ["Si", "Si", "Si", "Si"], "positions_A": [[0.0, 0.0, 0.661], [1.976, 0.0, 1.983], [1.976, 1.976, 3.305], [0.0, 1.976, 4.627]]}, "structure_after_relaxing": {"cell_A": [[3.952, 0.0, 0.0], [0.0, 3.952, 0.0], [0.0, 0.0, 5.312]], "symbols": ["Si", "Si", "Si", "Si"], "positions_A": [[-0.0, 0.0, 0.664], [1.976, -0.0, 1.992], [1.976, 1.976, 3.32], [0.0, 1.976, 4.648]]}}, "superlattice_before_relaxing": {"cell_A": [[7.904, 0.0, 0.0], [0.0, 7.904, 0.0], [0.0, 0.0, 32.669]], "symbols": ["Si", "Si", "Si", "Ge", "Ge", "Si", "Ge", "Ge", "Ge", "Ge", "Ge", "Si", "Ge", "Ge", "Ge", "Si", "Ge", "Si", "Ge", "Ge", "Ge", "Ge", "Ge", "Ge", "Si", "Ge", "Ge", "Ge", "Ge", "Ge", "Ge", "Si", "Si", "Si", "Si", "Ge", "Ge", "Ge", "Ge", "Si", "Ge", "Si", "Ge", "Ge", "Si", "Ge", "Ge", "Ge", "Si", "Si", "Si", "Si", "Si", "Si", "Si", "Si", "Si", "Si", "Si", "Si", "Si", "Si", "Si", "Si", "Si", "Si", "Si", "Si", "Si", "Si", "Si", "Si", "Si", "Si", "Si", "Si", "Si", "Si", "Si", "Si", "Si", "Si", "Si", "Si", "Si", "Si", "Si", "Si", "Si", "Si", "Si", "Si", "Si", "Si", "Si", "Si"], "positions_A": [[0.004, 7.881, 0.726], [1.948, 0.013, 2.085], [1.975, 1.948, 3.441], [0.03, 1.967, 4.845], [0.031, 7.876, 6.275], [1.975, 7.891, 7.683], [1.971, 1.946, 9.053], [0.005, 1.938, 10.488], [0.01, 3.976, 0.675], [1.999, 3.936, 2.086], [1.949, 5.955, 3.473], [0.005, 5.936, 4.868], [0.004, 3.979, 6.238], [1.966, 3.966, 7.681], [1.976, 5.96, 9.106], [0.009, 5.965, 10.493], [3.948, 7.877, 0.731], [5.956, 7.893, 2.064], [5.929, 1.945, 3.445], [3.921, 1.958, 4.845], [3.921, 7.903, 6.299], [5.929, 7.894, 7.677], [5.933, 1.972, 9.076], [3.947, 1.992, 10.486], [3.943, 3.979, 0.682], [5.906, 3.965, 2.063], [5.956, 5.961, 3.48], [3.948, 5.944, 4.868], [3.947, 3.951, 6.262], [5.937, 3.961, 7.675], [5.928, 5.932, 9.13], [3.943, 5.916, 10.493], [0.004, 7.881, 11.881], [1.948, 0.013, 13.241], [1.975, 1.948, 14.596], [0.03, 1.967, 16.001], [0.01, 3.976, 11.831], [1.999, 3.936, 13.242], [1.949, 5.955, 14.629], [0.005, 5.936, 16.023], [3.948, 7.877, 11.887], [5.956, 7.893, 13.22], [5.929, 1.945, 14.601], [3.921, 1.958, 16.001], [3.943, 3.979, 11.838], [5.906, 3.965, 13.219], [5.956, 5.961, 14.635], [3.948, 5.944, 16.023], [0.0, 0.0, 17.398], [1.976, 0.0, 18.725], [1.976, 1.976, 20.053], [0.0, 1.976, 21.381], [0.0, 0.0, 22.709], [1.976, 0.0, 24.037], [1.976, 1.976, 25.365], [0.0, 1.976, 26.693], [0.0, 0.0, 28.021], [1.976, 0.0, 29.349], [1.976, 1.976, 30.677], [0.0, 1.976, 32.005], [0.0, 3.952, 17.398], [1.976, 3.952, 18.725], [1.976, 5.928, 20.053], [0.0, 5.928, 21.381], [0.0, 3.952, 22.709], [1.976, 3.952, 24.037], [1.976, 5.928, 25.365], [0.0, 5.928, 26.693], [0.0, 3.952, 28.021], [1.976, 3.952, 29.349], [1.976, 5.928, 30.677], [0.0, 5.928, 32.005], [3.952, 0.0, 17.398], [5.928, 0.0, 18.725], [5.928, 1.976, 20.053], [3.952, 1.976, 21.381], [3.952, 0.0, 22.709], [5.928, 0.0, 24.037], [5.928, 1.976, 25.365], [3.952, 1.976, 26.693], [3.952, 0.0, 28.021], [5.928, 0.0, 29.349], [5.928, 1.976, 30.677], [3.952, 1.976, 32.005], [3.952, 3.952, 17.398], [5.928, 3.952, 18.725], [5.928, 5.928, 20.053], [3.952, 5.928, 21.381], [3.952, 3.952, 22.709], [5.928, 3.952, 24.037], [5.928, 5.928, 25.365], [3.952, 5.928, 26.693], [3.952, 3.952, 28.021], [5.928, 3.952, 29.349], [5.928, 5.928, 30.677], [3.952, 5.928, 32.005]]}, "superlattice_after_relaxing": {"cell_A": [[7.904, 0.0, 0.0], [0.0, 7.904, 0.0], [0.0, 0.0, 32.669]], "symbols": ["Si", "Si", "Si", "Ge", "Ge", "Si", "Ge", "Ge", "Ge", "Ge", "Ge", "Si", "Ge", "Ge", "Ge", "Si", "Ge", "Si", "Ge", "Ge", "Ge", "Ge", "Ge", "Ge", "Si", "Ge", "Ge", "Ge", "Ge", "Ge", "Ge", "Si", "Si", "Si", "Si", "Ge", "Ge", "Ge", "Ge", "Si", "Ge", "Si", "Ge", "Ge", "Si", "Ge", "Ge", "Ge", "Si", "Si", "Si", "Si", "Si", "Si", "Si", "Si", "Si", "Si", "Si", "Si", "Si", "Si", "Si", "Si", "Si", "Si", "Si", "Si", "Si", "Si", "Si", "Si", "Si", "Si", "Si", "Si", "Si", "Si", "Si", "Si", "Si", "Si", "Si", "Si", "Si", "Si", "Si", "Si", "Si", "Si", "Si", "Si", "Si", "Si", "Si", "Si"], "positions_A": [[0.004, 7.911, 0.699], [1.946, 0.024, 2.069], [1.974, 1.949, 3.437], [0.031, 1.966, 4.844], [0.032, 7.873, 6.272], [1.976, 7.89, 7.682], [1.972, 1.945, 9.054], [0.007, 1.938, 10.495], [0.003, 3.946, 0.655], [1.997, 3.926, 2.068], [1.947, 5.955, 3.45], [0.006, 5.937, 4.854], [0.005, 3.982, 6.234], [1.967, 3.968, 7.681], [1.976, 5.961, 9.11], [0.01, 5.966, 10.5], [3.947, 7.904, 0.71], [5.957, 7.902, 2.047], [5.929, 1.942, 3.444], [3.92, 1.957, 4.844], [3.92, 7.9, 6.295], [5.928, 7.893, 7.678], [5.934, 1.972, 9.079], [3.946, 1.992, 10.493], [3.949, 3.952, 0.668], [5.907, 3.956, 2.057], [5.957, 5.963, 3.46], [3.947, 5.945, 4.852], [3.948, 3.955, 6.258], [5.938, 3.964, 7.676], [5.928, 5.933, 9.136], [3.942, 5.917, 10.5], [0.005, 7.88, 11.894], [1.947, 0.011, 13.259], [1.975, 1.948, 14.612], [0.027, 1.973, 16.017], [0.012, 3.978, 11.841], [2.0, 3.939, 13.259], [1.95, 5.956, 14.656], [0.0, 5.93, 16.055], [3.948, 7.876, 11.9], [5.957, 7.891, 13.236], [5.928, 1.951, 14.606], [3.925, 1.96, 16.019], [3.94, 3.981, 11.846], [5.905, 3.968, 13.224], [5.955, 5.955, 14.652], [3.952, 5.943, 16.059], [0.004, -0.018, 17.391], [1.969, -0.002, 18.733], [1.97, 1.978, 20.052], [-0.0, 1.978, 21.385], [-0.001, -0.001, 22.708], [1.977, -0.001, 24.034], [1.976, 1.976, 25.363], [-0.001, 1.975, 26.692], [-0.0, -0.001, 28.021], [1.983, -0.0, 29.341], [1.979, 1.97, 30.674], [-0.001, 1.942, 31.991], [0.004, 3.97, 17.383], [1.974, 3.954, 18.72], [1.976, 5.925, 20.057], [-0.002, 5.925, 21.38], [-0.001, 3.953, 22.711], [1.976, 3.952, 24.035], [1.976, 5.927, 25.363], [0.0, 5.928, 26.691], [-0.001, 3.952, 28.019], [1.971, 3.952, 29.351], [1.976, 5.934, 30.673], [0.005, 5.962, 32.003], [3.948, 0.008, 17.426], [5.935, 0.004, 18.725], [5.934, 1.979, 20.051], [3.952, 1.977, 21.374], [3.953, 0.0, 22.704], [5.927, -0.0, 24.036], [5.928, 1.976, 25.364], [3.952, 1.979, 26.692], [3.952, -0.001, 28.01], [5.921, -0.002, 29.343], [5.925, 1.97, 30.673], [3.953, 1.992, 32.005], [3.948, 3.944, 17.395], [5.93, 3.948, 18.711], [5.928, 5.925, 20.045], [3.954, 5.926, 21.378], [3.953, 3.951, 22.707], [5.928, 3.951, 24.036], [5.927, 5.927, 25.363], [3.952, 5.925, 26.691], [3.952, 3.953, 28.027], [5.933, 3.954, 29.354], [5.927, 5.934, 30.683], [3.946, 5.912, 32.005]]}, "run_times": ["r²SCAN+rVV10 relaxation of a strained layer in VASP, 2 runs (4 to 32 atoms): 79 to 2,264 s each on 16 vCPUs (AMD EPYC, Intel Xeon).", "r²SCAN and HSE06 levels of a strained layer in VASP, 2 runs (4 to 32 atoms): 32 to 2,784 s each on 16 vCPUs (AMD EPYC).", "r²SCAN levels of a strained layer, without and with spin–orbit coupling, in VASP, 2 runs (4 to 32 atoms): 24 to 844 s each on 16 vCPUs (AMD EPYC).", "r²SCAN relaxation of the superlattice in VASP (96 atoms): 1,244 s on 60 vCPUs (AMD EPYC)."]}